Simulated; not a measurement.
{"formula": "Co5GaS8", "space_group": "F-43m", "property": "a calculation that gave no result", "of": {"calculation": "spin-polarised G₀W₀", "settings": {"start": "HSE06"}}, "method": {"name": "spin-polarised G₀W₀, for the crystal as relaxed in r²SCAN", "program": "VASP 6.6.1"}, "notes": ["The remaining notes are on the crystal's structure and ground state.", "r²SCAN's large moments can open a gap in a chalcogenide or pnictide of Fe, Co or Ni that is really a metal, as FeSe is, though a real gap may also be over twice as wide.", "r²SCAN can choose the wrong magnetic order, or give one to a crystal that really has none."], "caution": "The crystal's structure or ground state is in some doubt; see the notes after the results.", "structure": {"cell": {"a": 9.525}, "sites": [["Co", "4a", 0, 0, 0], ["Co", "16e", 0.6275, 0.6275, 0.6275], ["Ga", "4c", 0.25, 0.25, 0.25], ["S", "16e", 0.3887, 0.3887, 0.3887], ["S", "16e", 0.8626, 0.8626, 0.8626]], "relaxed_in": "r²SCAN", "starting_structure": "a calculated one from the Alexandria database"}, "ground_state": {"method": "r²SCAN", "program": "our DFT code", "energy_above_hull_meV_per_atom": 20, "magnetic_order": "antiferromagnetic"}, "notes_on_the_results": {"notes": ["In so large a cell the basis's effect is found with parallel spins, and with those r²SCAN+U left no gap.", "The remaining notes are on the crystal's structure and ground state.", "The Co ions lie on a symmetry axis and, by a rough count from the net moment, may have their d level partly filled. Uniform strains that split it led to no clearly lower state, but no run started from a Jahn–Teller distortion that alternates from ion to ion. So r²SCAN could have missed a gap that needs such a distortion, or an order of the orbitals or charges.", "In its magnetic order, a distortion strains the crystal by up to 0.6% and shifts atoms by up to 0.04 Å, which is averaged out in the structure that is given."]}, "run_times": {"this_calculation": ["VASP, ground state for G₀W₀, unfinished (14 atoms, 1 k-point): 2.1 min on 16 vCPUs (AMD EPYC)."]}}